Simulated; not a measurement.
{"formula": "MnCO3", "space_group": "R-3c", "property": "relaxed structure and ground state", "method": {"name": "PBEsol", "program": "VASP 6.6.1", "in_general": "The crystal is relaxed with density functional theory in VASP, a plane-wave PAW code, using PBEsol, a GGA functional, with spin. DFT starts from a learned potential's guess (PET-MAD or PET-OMat) where that lies near the starting structure, and from the starting structure too where the guess goes far. A few collinear magnetic orders are tried wherever a moment survives, and the relaxation keeps the starting symmetry unless such an order lowers it. All this is at 0 K, for perfectly ordered crystals, without zero-point energy, spin–orbit coupling, a Hubbard U or long-range dispersion forces. VASP gives the energies, forces and stresses, and our own optimiser moves the atoms and the cell, with the stress corrected for the finite cutoff."}, "values": {"volume_Å3_per_atom": 10.0, "density_g_per_cm3": 3.82, "formation_energy_eV_per_atom": -1.432, "band_gap_eV": 2.09, "least_direct_gap_eV": 2.12, "magnetic_order": "antiferromagnetic", "net_spin_moment_μB_per_formula_unit": 0.0, "largest_atomic_spin_moment_μB": 4.12}, "structure": {"cell": {"a": 4.745, "c": 15.394}, "sites": [["Mn", "6b", 0, 0, 0], ["C", "6a", 0, 0, 0.25], ["O", "18e", 0.2724, 0, 0.25]], "relaxed_in": "PBEsol", "starting_structure": "a measured one from the Crystallography Open Database", "before_relaxation": {"space_group": "R-3c", "cell": {"a": 4.773, "c": 15.642}, "sites": [["Mn", "6b", 0, 0, 0], ["C", "6a", 0, 0, 0.25], ["O", "18e", 0.2695, 0, 0.25]]}}, "measured": ["Measured at an unlisted temperature: a = 4.773 Å and c = 15.642 Å (Maslen et al., Acta Crystallographica B, 1995; COD 2101387). The relaxed volume is 2.7% smaller. In the measured cell, the relaxed fractional coordinates put every atom within 0.02 Å of its measured place."], "notes_on_the_results": {"notes": ["Relaxed MnCO₃: space group R-3c, 10 atoms in the primitive cell, 10.00 Å³ per atom, 3.82 g/cm³", "Neighbours: Mn has 6 O at 2.17 Å [MnO₆ octahedron]. C has 3 O at 1.29 Å. O has 1 C at 1.29 Å and 2 Mn at 2.17 Å. The shortest Mn–Mn distance is 3.75 Å.", "Formation energy: −1.432 eV per atom, from α-Mn (space group I-43m, taken as ferrimagnetic, unlike the real metal), graphite (space group P6_3/mmc) and O₂ molecules.", "Magnetism: antiferromagnetic, with no net moment. Spins are opposed in all of the Mn–Mn pairs at 3.75 Å and in none at 4.74 Å. The spins form alternating (001) layers, 2.6 Å apart. The moments within atomic spheres, whose radii are about 0.4 of each atom's shortest bond and so grow with it, are Mn ±4.12 μB.", "This is the lowest state found from six collinear starts. On the structure relaxed from parallel spins, rougher runs with fewer k-points give the states these energies in meV per Mn, by the share of Mn–Mn pairs that are opposed: this order (all at 3.77 Å and none at 4.76 Å), −49; 2/3 at 3.77 Å and 2/3 at 4.76 Å, −35; half at 3.77 Å and 2/3 at 4.76 Å, −31; 1/3 at 3.77 Å and 2/3 at 4.76 Å, −28; parallel, 0. With each relaxed and with the full k-points, this state lies 51 meV per Mn below parallel spins. The list leaves out further states, from −25 up.", "Band gap (PBEsol): 2.09 eV, indirect, from the zone-boundary point k = (0.5, 0, 0.5) to the zone-boundary point k = (0, 0, 1.5). The least direct gap is 2.12 eV, at the zone-boundary point k = (0, 0, 1.5). Here k is in the reciprocal axes of the conventional cell."]}, "run_times": {"this_calculation": ["VASP, PBEsol single point, 6 runs (10 atoms, spin-polarised): from 23 s (50 k-points, light settings) to 50 s (200 k-points) on 16 vCPUs, summing to 3.4 min.", "VASP, PBEsol single point, 4 runs (20 atoms, spin-polarised, light settings): from 33 s (25 k-points) to 44 s (32 k-points) on 32 vCPUs, summing to 2.6 min.", "The learned potential PET-OMat, finite-difference Hessian to precondition DFT's relaxation, 2 runs (10 atoms): 13 to 14 s each on 4 vCPUs (Intel Xeon).", "VASP, PBEsol relaxation, 2 runs (10 atoms, 4×4×4 k-mesh, spin-polarised): 70 s (3 steps) and 2.2 min (4 steps) on 16 vCPUs (Intel Xeon).", "VASP, PBEsol single point with band energies (10 atoms, 200 k-points, bands at 189 k-points, spin-polarised): 1.8 min on 16 vCPUs (Intel Xeon).", "Together these used 3.7 vCPU-hours."]}}